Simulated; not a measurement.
{"formula": "Mn2Fe(CN)6", "space_group": "P-31m", "property": "surface energy and band edges", "of": {"face": "(1 0 -1 0)", "termination": "2 N, with Mn at 0.25 Å beneath it as cut"}, "method": {"name": "r²SCAN on a slab, with HSE06 for the band edges that are marked so", "program": "dft", "known_error": "Magnets with a gap are untested, and on ten faces of other crystals ionisation energies were on average 0.8 eV too low in r²SCAN and 0.4 eV off in HSE06, and up to 1.7 and 1.1 too low."}, "notes": ["The slab was started in the crystal's magnetic order, and no other was tried at the face.", "The band edges are the crystal's own, and leave out the face's states in the gap.", "The moments are sizes, for each element's outermost atoms, however deep those lie. Each is within a sphere whose radius is about 0.4 of its atom's shortest bond, so a change in that bond at the face changes the value by that alone.", "The cut breaks 10.4 Mn–N (2.23 Å) bonds per nm², for the two new faces together.", "The slab's atoms weren't shaken in DFT, so any distortion that orders the orbitals at the face may have been missed. In our tests with a U on six faces whose ions have a choice of orbitals, shaking lowered two surface energies, by 12 and 23%.", "The slab is bare and stoichiometric. A learned potential (PET-OMat) chose its cut and starting positions, from which r²SCAN relaxed it, with its middle held. A reconstruction may have been missed.", "The remaining notes are on the crystal's structure and ground state.", "r²SCAN can choose the wrong magnetic order, or give one to a crystal that really has none."], "caution": "Some of these results are doubtful; see the notes after them.", "structure": {"cell": {"a": 5.982, "c": 6.433}, "sites": [["Mn", "2c", "1/3", "2/3", 0], ["Fe", "1b", 0, 0, 0.5], ["C", "6k", 0.2445, 0, 0.3215], ["N", "6k", 0.3826, 0, 0.1916]], "relaxed_in": "r²SCAN", "starting_structure": "a calculated one from the Open Quantum Materials Database", "slab": {"atoms": 90, "thickness_A": 15.5, "surface_cell": {"a": 5.98, "b": 12.87, "gamma": 90.0}}}, "values": {"surface_energy_J_per_m2": 0.31, "ionisation_energy_eV": 6.04, "electron_affinity_eV": 2.8, "ionisation_energy_hse06_eV": 6.94, "electron_affinity_hse06_eV": 2.05, "gap_at_face_eV": 3.13, "empty_surface_states_below_conduction_bottom_eV": 0.11, "tensile_surface_stress_averaged_over_directions_N_per_m": -0.2, "outer_atoms_move_out_from_slab_middle_A": {"N": -0.08}, "moment_within_spheres_of_topmost_atoms_μB": {"Mn": 3.94}, "their_moment_within_spheres_in_the_crystal_μB": {"Mn": 4.22}}, "ground_state": {"method": "r²SCAN", "program": "dft", "energy_above_hull_meV_per_atom": 191, "magnetic_order": "antiferromagnetic"}, "notes_on_the_results": {"notes": ["The band edges in HSE06 rest on its gap for the crystal, of 4.89 eV. If this gap lies between the filled and the empty d levels of Fe, HSE06 may overstate it, since in pyrite it sets such levels over 1 eV farther apart than GW does (Zhang and Jiang, 2021, Front. Chem. 9, 747972).", "The remaining notes are on the crystal's structure and ground state.", "Without a U, the gap in r²SCAN of a compound with moments on an open d shell can be several times too narrow."]}, "run_times": {"this_property": ["The learned potential PET-OMat, first guess at the structure, which DFT may not use (30 atoms): 8 s on 4 vCPUs (AMD EPYC).", "The learned potential PET-OMat, screening and relaxations of candidate slabs, 5 runs: from 8 s (at most 96 atoms) to 17 min (at most 200 atoms, 8 faces) on 16 vCPUs (AMD EPYC), summing to 35 min.", "r²SCAN relaxation in a fixed cell, 6 runs (spin-polarised, cell with vacuum): from 35 s (90 atoms, 6 k-points, 6 steps) to 5.8 min (180 atoms, 4 k-points, 8 steps) on 16 vCPUs, summing to 14 min.", "r²SCAN single point, 10 runs (spin-polarised): from 18 s (60 atoms, 3 k-points, cell with vacuum) to 3.4 min (180 atoms, 4 k-points, cell with vacuum) on 16 vCPUs, summing to 14 min.", "r²SCAN single point, 2 runs (30 atoms, spin-polarised): 76 s (40 k-points) and 76 s (36 k-points) on 4 vCPUs (Intel Xeon).", "r²SCAN single point with band energies, 3 runs (spin-polarised, cell with vacuum): from 3.0 min (90 atoms, 8 k-points, bands at 22 k-points) to 7.5 min (180 atoms, 4 k-points, bands at 12 k-points) on 16 vCPUs (Intel Xeon), summing to 18 min.", "r²SCAN single point with band energies (30 atoms, 32 k-points, bands at 1 k-point, spin-polarised): 42 s on 4 vCPUs (Intel Xeon).", "HSE06 single point with band energies (30 atoms, 32 k-points, bands at 1 k-point, spin-polarised): 77 s on 16 vCPUs (AMD EPYC).", "HSE06 single point, 3 runs (spin-polarised, cell with vacuum): from 2.4 min (60 atoms, 3 k-points) to 7.0 min (90 atoms, 3 k-points) on 16 vCPUs, summing to 16 min.", "Together these used 26 vCPU-hours.", "These runs were for 3 cuts of its faces together."]}}